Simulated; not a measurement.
{"formula": "Ta2VB6", "space_group": "P6/mmm", "property": "electric field gradients and quadrupole couplings", "method": {"name": "r²SCAN", "program": "dft", "known_error": "In our tests on 74 crystals, none a known magnet or with a U, 83 quadrupole couplings lay typically 10% from the measured ones, but small ones can be far off, and in four salts with nearly degenerate d orbitals Fe's Mössbauer splittings were mostly 1.6 to 3 times too large."}, "notes": ["The gradients are for atoms at rest. Vzz is the tensor's principal value of largest size. A coupling is the size of eQVzz/h, for the isotope's tabulated quadrupole moment Q (Stone, IAEA, INDC(NDS)-0833, 2021). A site's number counts its element's sites in the structure's order.", "Spin–orbit coupling is left out, which can move the gradients at and beside Ta. In our tests it moved some heavy elements' by next to nothing, and Bi's in Bi₂Se₃ by over half.", "The gradients are those of the magnetic state, whose order, uneven filling of the orbitals or slight distortion can give a site a gradient or an asymmetry that the structure's symmetry forbids. Where it makes a site's atoms differ, the largest is given. An NQR line leaves out the hyperfine field of that order, which would split it."], "caution": "Some of these results are doubtful; see the notes after them.", "structure": {"cell": {"a": 3.06, "c": 9.638}, "sites": [["Ta", "2e", 0, 0, 0.3274], ["V", "1a", 0, 0, 0], ["B", "2d", "1/3", "2/3", 0.5], ["B", "4h", "1/3", "2/3", 0.1551]], "relaxed_in": "r²SCAN", "starting_structure": "a calculated one, made by putting other elements into a structure from the Materials Project or the Crystallography Open Database and relaxing it with the learned potential PET-OMat"}, "values": {"sites": {"Ta": {"Vzz_1e21_V_per_m2": 10.4, "asymmetry": 0.01, "isotope": "181Ta", "quadrupole_coupling_size_MHz": 797, "highest_NQR_line_MHz": 171}, "V": {"Vzz_1e21_V_per_m2": 1.2, "asymmetry": 0.26, "isotope": "51V", "quadrupole_coupling_size_MHz": 1.51, "highest_NQR_line_MHz": 0.321}, "B1": {"Vzz_1e21_V_per_m2": 0.05, "asymmetry": 0.1, "Vzz_axis": "along c", "isotope": "11B", "quadrupole_coupling_size_MHz": 0.05, "highest_NQR_line_MHz": 0.025}, "B2": {"Vzz_1e21_V_per_m2": 0.16, "asymmetry": 0.02, "Vzz_axis": "along c", "isotope": "11B", "quadrupole_coupling_size_MHz": 0.152, "highest_NQR_line_MHz": 0.076}}}, "ground_state": {"method": "r²SCAN", "program": "dft", "energy_above_hull_meV_per_atom": 48, "magnetic_order": "antiferromagnetic", "kind_of_order_is_decided_in_this_method": false}, "notes_on_the_results": {"notes": ["By Löwdin's projections, B1's p orbital along the axis of Vzz holds 0.93 electrons, and the two across it 0.86 each on average; B2's p orbital along the axis of Vzz holds 0.92 electrons, and the two across it 0.86 each on average. These counts move charge from anions to cations, so they compare only between sites with like neighbours, and to about 0.03 electron. In our tests an imbalance of under 0.2 electron followed the gradient poorly.", "At Ta and V, a coarser mesh of k-points may change the gradient by up to a quarter, or by 0.04 × 10²¹ V/m² where it is small.", "The remaining notes are on the crystal's structure and ground state.", "Another structure of this formula, one from Alexandria in space group P6/mmm too but with its atoms arranged differently, lies 5 meV per atom below the crystal.", "The magnetic order is undecided, since the lowest states are too close to rank with confidence. Only some starts reach its moments, and DFT often gives such a metal moments that the real one lacks, so this one's may not be real."]}, "run_times": {"this_property": ["r²SCAN single point with electric field gradients, 2 runs (18 atoms, spin-polarised): 24 s (560 k-points) and 41 s (1,620 k-points) on 16 vCPUs (AMD EPYC).", "r²SCAN single point (18 atoms, 900 k-points, spin-polarised): 44 s on 16 vCPUs (AMD EPYC).", "Together these used 29 vCPU-minutes."]}}